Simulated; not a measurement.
{"subject": "InP with O on 3.12% of the P sites (6.1×10²⁰ cm⁻³)", "series": ["Dopants on 3.12% of the P sites of InP (6.1×10²⁰ cm⁻³)", "O on P in InP"], "host": {"name": "InP", "space_group": "F-43m", "conventional_vectors_ang": {"a": [5.886, 0.0, 0.0], "b": [0.0, 5.886, 0.0], "c": [0.0, 0.0, 5.886]}, "about": "Its lattice was relaxed beforehand in our DFT code, with r²SCAN+rVV10.", "conduction_edge_at": "Γ", "valence_edge_at": "Γ"}, "cell": {"about": "One neutral dopant in a periodic cell with the undoped lattice, so the dopants form an ordered array, all of them substitutional, with no pairs, clusters or compensating defects. It doesn't show whether so much can be dissolved, or how much of it would be active in a real sample. In particular, one neutral dopant can't form a negative DX centre by taking another's electron.", "formula": "In32P31O", "nearest_dopants_apart_ang": 11.8, "vectors_ang": [[11.771, 0.0, 0.0], [0.0, 11.771, 0.0], [0.0, 0.0, 11.771]]}, "structure": {"method": "r²SCAN in VASP 6.6.1 (our patched build), on a k-mesh of 3×3×3, through Γ, with our own optimiser. PBEsol first relaxed 6 starts with no symmetry in a cell of 64 atoms: the dopant on its site, with its neighbours moved out or in, with a bond broken in either of two ways, and shaken. r²SCAN then relaxed the lowest few there, each with the symmetry that it nearly had, and the best once more with no symmetry and a bond stretched. A form with less symmetry is taken only if it's lower by about 0.03 eV. In r²SCAN, a dopant whose valence differs from the replaced atom's began with a moment, and unless one is given lost it, or was lower without it. A hybrid's own relaxation, which wasn't run, might trap a carrier that this leaves free.", "site": "P site, beside 4 In", "point_group": "-43m", "keeps_the_site's_symmetry": true, "dopant's_move_ang": 0.0, "bonds_ang": ["In 2.304", "In 2.304", "In 2.304", "In 2.304"], "the_replaced_atom's_bonds_ang": ["In 2.549", "In 2.549", "In 2.549", "In 2.549"], "atoms_near_the_dopant_ang": ["O 0.000 0.000 0.000", "In -1.330 -1.330 -1.330", "In -1.330 1.330 1.330", "In 1.330 -1.330 1.330", "In 1.330 1.330 -1.330", "P -0.002 2.893 2.893", "P 0.002 2.893 -2.893", "P 0.002 -2.893 2.893", "P -0.002 -2.893 -2.893", "P 2.893 -0.002 2.893", "P 2.893 0.002 -2.893", "P 2.893 2.893 -0.003", "P 2.893 -2.893 0.002", "P -2.893 0.002 2.893", "P -2.893 -0.002 -2.893", "P -2.893 2.893 0.002", "P -2.893 -2.893 -0.003"]}, "lattice_strain": {"method": "r²SCAN in VASP 6.6.1 (our patched build): the doped cell's stress, less the undoped cell's and corrected for the plane waves' cutoff and the forces left on its atoms, over the host's stiffness. This is the strain that would free the cell, to first order, averaged over the dopant's orientations. It includes the free carriers' own effect. The bands below are at the undoped lattice, and the gap's further change is the undoped host's under this strain, in r²SCAN.", "known_error": "Against measured lattices, for 17 dopants in Si, Ge, diamond, GaAs, GaSb and two oxides, the median error in the strain over the dopants' density was 0.25 Å³, or 9%, with every sign right, which passed our check. In those oxides, Nb's in SrTiO₃ was 1% too large, and Sn's in In₂O₃ 37% too small. It has no layered host.", "mean_linear_strain_percent": -0.366, "linear_strain_over_the_dopants'_density_ang3": -5.98, "gap's_further_change_eV": 0.064}, "bands": {"method": "Each method is a self-consistent run in VASP 6.6.1 (our patched build) on the structure above, with a Gaussian smearing of 0.08 eV and no spin–orbit coupling. Our own script unfolds its orbitals by projecting them on the host's Bloch states. A doped cell's band edge is where most of the weight of the host's edge state has gone, so the dopant's own states may lie in the gap beyond it. Where the dopant splits degenerate states, an edge or valley is the mean of those that fold onto one k-point of the cell. Changes are from the same cell with no dopant, and an edge's own shift is against the mean potential at the cores of the host's atoms beyond the dopant's neighbours. A share on an atom is that of the weight within all the atoms' spheres. Carriers count as free where over half of their orbital (or 35%, if that gives a whole number of them) lies on the host's few states nearest the edge, or nearly all on its nearest dozen, and the edge itself holds some. Two filled orbitals that share one such state evenly count as one. The plane waves reach 430 eV, with the PAW files In_d_GW, O_GW and P_GW. Levels are from the doped cell's valence edge, and their ranges are over the k-points that were run. The dopant's own are the states with over a quarter of their weight on it, within the energies that were looked at. For these levels, an edge that isn't well defined is taken as the undoped cell's, aligned by the potential at the cores, or, in a cell with no free carriers or partly filled band, as its lowest empty level, if that is higher.", "known_error": "Which of a dopant's carriers are bound, and its own levels, weren't checked against measurements, and one dopant in a cell can't be a mixture of charge states. Mo on 6.25% of In₂O₃'s In sites has no free electrons here in HSE06, though measured Mo-doped films have 2 to 5×10²⁰ cm⁻³. In our tests on F in ZnO and Al in Si, a cutoff of 620 eV with finer grids moved the meta-GGAs' change of gap, Fermi level and mass by at most 1%. For Al in 54 atoms of Si, a finer k-mesh moved HSE06's by 3%, 1% and under 1%. The array's shape matters. For 147 dopants in two shapes of cell, scaled to one concentration, r²SCAN's change of gap differed by a median of 0.012 eV (28% of it), and for one in ten by over 0.04 eV, or more than its own size. ", "r²SCAN, a meta-GGA": {"k_mesh": "6×6×6, shifted off Γ", "spin": "It was started with a moment, and lost it.", "outcome": "The dopant mixes so strongly with the host's conduction band that its electrons are neither clearly free nor clearly bound, so they are given no number, Fermi level or mass.", "conduction_edge": {"note": "It isn't well defined, since the dopant spreads its weight over levels that lie well apart.", "split_between": [{"shift_eV": -0.732, "weight_percent": 49}, {"shift_eV": 0.394, "weight_percent": 43}]}, "valence_edge": {"shift_eV": -0.061, "weight_kept_percent": 94, "on_the_dopant_percent": 1.0}, "impurity_bands_in_the_gap": [{"mean_eV": 1.05, "range_eV": [0.41, 1.17], "filled_percent": 50, "on_the_dopant_percent": 6, "on_its_neighbours_percent": 37, "can_hold_electrons": 2}], "energies_looked_at_eV": [-1.2, 3.0], "notes": ["It may also have a state with a moment, as another method does. Their energies weren't compared."]}, "TASK, a meta-GGA made for band gaps": {"k_mesh": "6×6×6, shifted off Γ", "spin": "It was started with a moment, and the array's moments are all parallel. An edge's level is the two spins' mean.", "outcome": "The dopant mixes so strongly with the host's conduction band that its electrons are neither clearly free nor clearly bound, so they are given no number, Fermi level or mass.", "moment_bohr_magnetons": {"cell": 0.92, "in_the_dopant's_sphere": -0.04, "in_its_neighbours'": 0.12}, "conduction_edge": {"note": "It isn't well defined, since the dopant spreads its weight over levels that lie well apart.", "split_in_the_minority_spin_between": [{"shift_eV": -0.738, "weight_percent": 47}, {"shift_eV": 0.309, "weight_percent": 44}]}, "valence_edge": {"shift_eV": -0.064, "weight_kept_percent": 94, "on_the_dopant_percent": 0.9, "minority_spin_over_majority_eV": 0.011}, "gap_between_the_cell's_filled_and_empty_bands_at_the_k_points_run_eV": -0.189, "impurity_bands_in_the_gap": [{"spin": "majority", "mean_eV": 1.24, "range_eV": [0.74, 1.35], "filled_percent": 96, "on_the_dopant_percent": 8, "on_its_neighbours_percent": 35, "can_hold_electrons": 1}, {"spin": "minority", "mean_eV": 1.73, "range_eV": [1.16, 1.85], "filled_percent": 4, "on_the_dopant_percent": 6, "on_its_neighbours_percent": 39, "can_hold_electrons": 1}], "energies_looked_at_eV": [-1.0, 3.6], "notes": ["The cell's own gap is negative, as its filled and empty bands overlap."]}, "LAK, a meta-GGA made for gaps and bonding": {"k_mesh": "6×6×6, shifted off Γ", "spin": "It was started with a moment, and lost it.", "outcome": "The dopant mixes so strongly with the host's conduction band that its electrons are neither clearly free nor clearly bound, so they are given no number, Fermi level or mass.", "conduction_edge": {"note": "It isn't well defined, since the dopant spreads its weight over levels that lie well apart.", "split_between": [{"shift_eV": -0.858, "weight_percent": 42}, {"shift_eV": 0.334, "weight_percent": 50}]}, "valence_edge": {"shift_eV": -0.056, "weight_kept_percent": 94, "on_the_dopant_percent": 0.9}, "impurity_bands_in_the_gap": [{"mean_eV": 1.32, "range_eV": [0.79, 1.42], "filled_percent": 52, "on_the_dopant_percent": 6, "on_its_neighbours_percent": 40, "can_hold_electrons": 2}], "energies_looked_at_eV": [-1.2, 3.4], "notes": ["It may also have a state with a moment, as another method does. Their energies weren't compared."]}, "no_result": {"HSE06": "It wasn't run in this cell."}}, "run_times": ["PBEsol relaxation of a doped cell in VASP, 6 runs (64 atoms): 142 to 516 s each on 16 vCPUs (AMD EPYC, Intel Xeon).", "r²SCAN relaxation of a doped cell in VASP, 4 runs (64 atoms): 753 to 4,995 s each on 32 vCPUs (AMD EPYC, Intel Xeon).", "r²SCAN bands of the doped cell in VASP, 2 runs (64 atoms): 1,654 to 4,667 s each on 32 vCPUs (AMD EPYC, Intel Xeon).", "r²SCAN stress of the doped cell in VASP (64 atoms): 3,422 s on 32 vCPUs (Intel Xeon).", "r²SCAN stress of the undoped cell in VASP (64 atoms): 2,701 s on 32 vCPUs (AMD EPYC).", "r²SCAN bands of the undoped cell in VASP (64 atoms): 1,897 s on 32 vCPUs (AMD EPYC).", "TASK bands of the doped cell in VASP (64 atoms): 2,544 s on 32 vCPUs (AMD EPYC).", "TASK bands of the undoped cell in VASP (64 atoms): 1,550 s on 32 vCPUs (AMD EPYC).", "LAK bands of the doped cell in VASP (64 atoms): 2,636 s on 32 vCPUs (AMD EPYC).", "LAK bands of the undoped cell in VASP (64 atoms): 1,944 s on 32 vCPUs (AMD EPYC)."]}